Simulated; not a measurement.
{"formula": "Ba3Sn2O7", "space_group": "I4/mmm", "property": "point defect", "of": {"defect": "Sn vacancy"}, "method": {"name": "r²SCAN supercell at one k-point, searched from several starting structures in PBEsol, corrected for its size, and set against HSE06's band edges", "program": "VASP 6.6.1, with our DFT code for the band edges and the permittivity, and pydefect 0.10.1 for the correction"}, "notes": ["Charges from +4 to −4 were calculated, in a supercell of 108 atoms whose images lie 12.4 Å apart. There, at one mean-value k-point, away from Γ, VASP relaxed 71 defect structures with PBEsol, and then, with r²SCAN, the best at each charge that the defect held. A relaxation stops, often at its first step in the second functional, once it is predicted to gain under 4 meV more in the first or 8 meV in the second, and that gain is counted. One that runs out of steps may have up to 50 meV left. The size correction (after Kumagai and Oba) uses a static permittivity of 14.0 to 18.8 by axis.", "The remaining notes are on the crystal's structure and ground state.", "The gap in r²SCAN is typically 20 to 30% too narrow, by our tests."], "values": {"host_band_gap_eV": 3.54, "stable_charges": [4, 3, 2, 1, 0, -1, -3, -4], "transition_levels": [{"charges": "+4/+3", "above_valence_band_eV": 0.23, "below_conduction_band_eV": 3.31}, {"charges": "+3/+2", "above_valence_band_eV": 0.86, "below_conduction_band_eV": 2.68}, {"charges": "+2/+1", "above_valence_band_eV": 0.96, "below_conduction_band_eV": 2.58}, {"charges": "+1/0", "above_valence_band_eV": 1.19, "below_conduction_band_eV": 2.35}, {"charges": "0/-1", "above_valence_band_eV": 1.53, "below_conduction_band_eV": 2.01}, {"charges": "-1/-3", "above_valence_band_eV": 1.64, "below_conduction_band_eV": 1.91}, {"charges": "-3/-4", "above_valence_band_eV": 2.23, "below_conduction_band_eV": 1.31}], "formation_energy_with_fermi_level_at_valence_band_top_eV": {"+4": 2.68, "+3": 2.91, "+2": 3.77, "+1": 4.73, "0": 5.91, "-1": 7.44, "-2": 9.21, "-3": 10.71, "-4": 12.95}, "formation_energy_with_fermi_level_in_mid_gap_eV": 5.4, "growth_for_these_energies": {"favours_the_defect": "most", "chemical_potentials_from_elements_at_0_K_eV": {"Sn": -4.2}, "in_equilibrium_with": ["O₂ gas at 1000 K and 1 bar", "solid Ba₂SnO₄ from the Materials Project"]}, "opposite_growth": {"chemical_potentials_from_elements_at_0_K_eV": {"Sn": 0.0}, "in_equilibrium_with": ["elemental Sn"], "adds_to_formation_energy_eV": 4.2}, "unpaired_electrons": {"+4": 0, "+3": 1, "+2": null, "+1": 1, "0": 0, "-1": 1, "-3": 1, "-4": 0}}, "structure": {"cell": {"a": 4.148, "c": 21.564}, "sites": [["Ba", "2a", 0, 0, 0], ["Ba", "4e", 0, 0, 0.1853], ["Sn", "4e", 0, 0, 0.4038], ["O", "2b", 0, 0, 0.5], ["O", "4e", 0, 0, 0.3084], ["O", "8g", 0, 0.5, 0.0952]], "relaxed_in": "r²SCAN", "starting_structure": "a calculated one from the Open Quantum Materials Database"}, "ground_state": {"method": "r²SCAN", "program": "our DFT code", "energy_above_hull_meV_per_atom": 0, "magnetic_order": "none"}, "notes_on_the_results": {"notes": ["Aligned by the mean electrostatic potential, HSE06's valence-band top lies 0.83 eV below r²SCAN's, and its conduction-band bottom 0.12 eV above r²SCAN's, whose gap is 2.59 eV with the supercell's settings. These values leave out spin–orbit coupling, which hardly changes the ground state's gap. Unless it is said below, a deep level stays put while those edges move, so its depth changes by that edge's shift.", "The level (−1/−3) takes more than one electron at once (negative U), and there the charge −2 lies 0.13 eV higher.", "At a charge of −4, its 6 nearest O (at first 2.07 Å away) move by 0.1 to 0.4 Å outwards. At a charge of −3, with one unpaired electron and 76% of the atoms' spin on one O, its 6 nearest O (at first 2.07 Å away) move about 0.2 Å outwards. At a charge of −1, with one unpaired electron and 90% of the atoms' spin on two O, one O atom nearby moves 1.4 Å, and then has 1 O at 1.36 Å. At a charge of 0, one O atom nearby moves 1.8 Å, and then has 2 O at 1.46 to 1.50 Å. At a charge of +1, with one unpaired electron and 78% of the atoms' spin on three O, one O atom nearby moves 1.7 Å towards the site, and then has 2 O at 1.36 to 1.41 Å.", "At a charge of −1 the defect can capture an electron from the conduction-band bottom, which frees 1.78 eV. Its luminescence isn't settled, since with the atoms held the charge of −2 didn't stay on the defect, so these numbers are only for information. The atoms then move, by 9.4 amu^½ Å in mass-weighted distance, and give 2.50 eV to phonons, which is more than that, so it gives off no light. Of that relaxation, 0.15 eV is the correction for the cell's size, mostly for the ions' polarisation beyond it. The motion and its forces are only those within the cell. By the forces that set off that motion, the phonons' mean energy is 16 meV, and so the Huang–Rhys factor is 153. The two states' parabolas cross 0.05 eV up, which is the classical barrier to capture without light. Any error in HSE06's gap passes into these energies. This capture is at the level (−1/−2), 1.76 eV above the valence-band top and 1.78 eV below the conduction-band bottom. That isn't among the levels above, since the state at a charge of −2 misses being stable by 0.13 eV where it comes nearest. In that state, with two unpaired electrons and 37% of the atoms' spin on one O, its 6 nearest O (at first 2.07 Å away) move about 0.15 Å outwards.", "At a charge of −2 or above, the vacancy's holes can bond the anions around it in many ways. So further starting structures brought those anions together, or moved one towards the empty site. The most promising new structures, if any, were also relaxed in r²SCAN, and count where it finds them clearly lower. A still lower one isn't ruled out. The spin isn't settled, since with two unpaired electrons the charge of +2 lies only about 0.06 eV higher than with none. That near the valence-band top, and at so high a charge, (+4/+3) may not lie in the gap at all, given the error of the correction for the cell's size.", "O₂ is taken as no richer than at 1000 K and 1 bar, and all else is at 0 K. With the Fermi level less than 0.30 eV below the conduction-band bottom its energy is below zero, so it would form until it had pushed the Fermi level back.", "The size correction reaches 2.2 eV, so the energy at a charge of −4 is less sure. The level (+4/+3) lies inside r²SCAN's own valence band, and would leave the gap if it moved with that edge to HSE06's. By this method, the last hole at a charge of +4 is bound hardly more deeply, if at all, than one that traps itself in the perfect crystal, which gains 0.39 eV with its self-interaction avoided. So it may belong or pass to the host, and that charge may not be stable. The charges +2 and +1 are stable by 0.11 eV at most, which is within this method's error, so they may not all be stable. Its structure at a charge of +4, +3 and +2 isn't described here, and may differ by bonds that are broken or made. Each charge's spin was chosen at a k-point that splits degenerate levels, and in PBEsol unless another came close there, so a higher one may be the true one. Only the nearest neighbours are listed, so longer bonds may be left out. HSE06 often makes so wide a gap too narrow, by a few tenths of an eV or, in the widest, by over 2 eV, so levels may lie further from one edge or both than is given, and one just inside the true gap may be missed. The edges' error also passes into the formation energies of charged states, and of those with a shallow or localised carrier."], "on_the_method": {"known_error": "This sort of defect wasn't checked systematically, but donors' levels deeper than 0.1 eV were 0.4 eV from measured ones on average, and anion vacancies' 0.6 eV; formation energies were 0.5 eV off for Schottky and Frenkel pairs, nearly all in halides, and a like calculation of neutral oxygen vacancies was 0.8 eV off."}}, "run_times": {"this_property": ["Our DFT code, r²SCAN single point (12 atoms, 64 k-points): 6 s on 4 vCPUs (Intel Xeon 6975P-C).", "Our DFT code, HSE06 single point with band energies (12 atoms, 64 k-points, bands at 1 k-point): 16 min on 16 vCPUs (Intel Xeon).", "Our DFT code, r²SCAN single point with band energies (12 atoms, 147 k-points, bands at 4 k-points): 6 s on 4 vCPUs (AMD EPYC).", "Our DFT code, r²SCAN DFPT Γ-point phonons, permittivity and Born charges with their ground state (12 atoms, 100 k-points, further k-points of its own for the field's response): 27 s on 16 vCPUs (AMD EPYC).", "pydefect, finite-size charge corrections, 71 runs: 1 to 3 s each on 4 vCPUs, summing to 2.6 min.", "Its runs, timed or not, include those on the perfect crystal, and any on an element, but not those behind its hull of competing phases."]}}